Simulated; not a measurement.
{"material": "MoIr₃ on Ge(110)", "family": "metallic compounds on silicon and germanium", "design": {"semiconductor": "Ge", "face": "(110)", "contact": "MoIr3"}, "name": "MoIr₃ on Ge(110)", "semiconductor": "Ge", "semiconductor_face": "(110)", "contact": "MoIr3", "contact_structure": "relaxed from COD 1523680", "contact_space_group": "P6_3/mmc", "spin": "none, so any magnetic order is left out", "terminating_element": null, "segregated_element": null, "method": "Periodic cells of alternating semiconductor and contact, each with two interfaces and its own orientation of the contact, which takes the strain. The learned potential PET-MAD chose each cell's endings and arrangement. Our DFT code then relaxed all but the semiconductor's middle in r²SCAN (PAW, 480 eV). A barrier joins r²SCAN's Fermi level to the bulk's HSE06 band edges through the electrostatic potential in that middle, with spin–orbit coupling in the valence edge. It and the interface energy are means of the cell's two interfaces. The interface energy is against the bulk semiconductor and the strained contact, whose strain energy is the learned potential's, at the chemical potentials given, which are in the middle of any range that is left free, and against the pure element for any added atoms. That with no reservoir has each cell at the potentials that favour it least, of those that the two crystals allow. A relaxation has settled once its forces are under 0.12 eV/Å and the next step promises under 0.03 eV, or once they are under 0.35 eV/Å and two steps have gained under 0.03 eV.", "check_against_measurements": {"summary": "This method failed its comparison with measurements on such contacts. Against published barriers of 12 compound contacts on Si and Ge, half of them sputtered nitrides and most with one reading, it was 0.30 eV off (root mean square). The difference between two contacts was 0.36 eV off, which is worse than the 0.26 eV of predicting none, and had the right sign in only 7 of 18 pairs that differ by 0.2 eV or more. Three of the nitrides, including the worst miss, had an amorphous layer at the interface, which the calculation lacks, but it fails without them too. SiGe and interface energies are unchecked. So these values are this method's, and aren't known to be a real contact's.", "properties": {}}, "known_limit": "In the comparison with measurements, six of the seven contacts on Ge whose electron barriers were calculated under 0.35 eV measure 0.49 to 0.60 eV. So a low calculated electron barrier on Ge, or a high one for holes, is probably not a real contact's.", "notes": ["every interface is clean and at 0 K; the search lets the outer 3 to 4 Å of each crystal mix, which for a reactive metal can take up most or all of the contact, as that may be only 11 Å thick", "the search is short and can miss the lowest arrangement, and the barriers have no image lowering or band bending", "the k-mesh is shifted to leave out the zone's centre, so states at a band's very edge aren't sampled; a negative barrier means that the Fermi level lies in the band, and its size is rough", "VASP supplied the band edges' small steps from the k-mesh to the true extrema, and the spin–orbit shift"], "caution": "Some of these results are doubtful; see the notes after them.", "electron_barrier_eV": 0.28, "hole_barrier_eV": 0.37, "hse06_band_gap_eV": 0.65, "interface_energy_J_per_m2": 1.22, "interface_energy_with_no_reservoir_J_per_m2": 1.23, "values_are": "means over the cells", "cells_without_a_result": 0, "barrier_standard_error_eV": 0.1, "barrier_standard_error_is": "from the 0.14 eV by which such a contact's cells usually scatter", "chemical_potentials_against_the_elements_eV": {"Ge": 0.0, "Mo": -0.72, "Ir": -0.24}, "cells": [{"contact_face": "(0001)", "contact_strains_percent": [5.3, 3.1], "area_angstrom2": 113.9, "formula": "Ge131Ir97Mo32", "electron_barrier_eV": 0.3, "hole_barrier_eV": 0.35, "interface_energy_J_per_m2": 1.32, "rough_electron_barriers_at_the_semiconductors_upper_and_lower_faces_from_the_field_in_its_middle_eV": [0.42, 0.18], "k_mesh": [6, 2, 1], "largest_force_eV_per_angstrom": 0.108, "relaxation_settled": true, "thickest_mixed_layer_angstrom": 0.5, "contact_atoms": 129, "contact_atoms_over_3.6_angstrom_from_the_semiconductors": 95, "structure_from_the_learned_potential": {"lattice_angstrom": [[0.0, 5.676, 0.0], [-20.067, 0.0, 0.0], [3.898, -2.553, 43.616]], "species": ["Mo", "Mo", "Mo", "Mo", "Ir", "Ir", "Ir", "Ir", "Ir", "Ir", "Ir", "Ir", "Ir", "Ir", "Ir", "Ir", "Mo", "Mo", "Ir", "Mo", "Ir", "Ir", "Ir", "Ir", "Mo", "Ir", "Ir", "Ir", "Ir", "Ir", "Ir", "Ir", "Ge", "Ge", "Ge", "Ge", "Ge", "Ge", "Ge", "Ge", "Ge", "Ge", "Ge", "Ge", "Ge", "Ge", "Ge", "Ge", "Ge", "Ge", "Ge", "Ge", "Ge", "Ge", "Ge", "Ge", "Ge", "Ge", "Ge", "Ge", "Ge", "Ge", "Ge", "Ge", "Ge", "Ge", "Ge", "Ge", "Ge", "Ge", "Ge", "Ge", "Ge", "Ge", "Ge", "Ge", "Ge", "Ge", "Ge", "Ge", "Ge", "Ge", "Ge", "Ge", "Ge", "Ge", "Ge", "Ge", "Ge", "Ge", "Ge", "Ge", "Ge", "Ge", "Ge", "Ge", "Ge", "Ge", "Ge", "Ge", "Ge", "Ge", "Ge", "Ge", "Ge", "Ge", "Ge", "Ge", "Ge", "Ge", "Ge", "Ge", "Ge", "Ge", "Ge", "Ge", "Ge", "Ge", "Ge", "Ge", "Ge", "Ge", "Ge", "Ge", "Ge", "Ge", "Ge", "Ge", "Ge", "Ge", "Ge", "Ge", "Ge", "Ge", "Ge", "Ge", "Ge", "Ge", "Ge", "Ge", "Ge", "Ge", "Ge", "Ge", "Ge", "Ge", "Ge", "Ge", "Ge", "Ge", "Ge", "Ge", "Ge", "Ge", "Ir", "Ge", "Ge", "Ge", "Ge", "Ge", "Ge", "Ge", "Ge", "Ge", "Ir", "Ir", "Ir", "Ir", "Ir", "Ir", "Ir", "Ir", "Ir", "Mo", "Ir", "Ir", "Ir", "Mo", "Mo", "Mo", "Ir", "Ir", "Ir", "Ir", "Ir", "Ir", "Ir", "Ir", "Ir", "Ir", "Ir", "Ir", "Mo", "Mo", "Mo", "Mo", "Ir", "Ir", "Ir", "Ir", "Mo", "Mo", "Mo", "Mo", "Ir", "Ir", "Ir", "Ir", "Ir", "Ir", "Ir", "Ir", "Ir", "Ir", "Ir", "Ir", "Mo", "Mo", "Mo", "Mo", "Ir", "Ir", "Ir", "Ir", "Ir", "Ir", "Ir", "Ir", "Ir", "Ir", "Ir", "Ir", "Mo", "Mo", "Mo", "Mo", "Ir", "Ir", "Ir", "Ir", "Ir", "Ir", "Ir", "Ir", "Ir", "Ir", "Ir", "Ir", "Mo", "Mo", "Mo", "Mo", "Ir", "Ir", "Ir", "Ir", "Ir", "Ir", "Ir", "Ir"], "cartesian_positions_angstrom": [[-12.055, 0.171, -16.323], [-6.893, 3.207, -16.356], [-17.056, 3.22, -16.378], [-1.941, 0.398, -16.4], [-16.994, 0.465, -16.407], [-19.541, 4.632, -16.419], [-1.933, 3.246, -16.425], [-4.395, 1.775, -16.394], [-11.967, 3.101, -16.321], [-19.499, 1.866, -16.412], [-6.922, 0.329, -16.332], [-9.352, 4.596, -16.282], [-4.432, 4.684, -16.36], [-14.551, 4.71, -16.292], [-14.53, 1.847, -16.278], [-9.474, 1.85, -16.242], [-18.699, 0.428, -14.378], [-8.603, 0.41, -14.27], [-6.019, 1.795, -14.289], [-3.541, 3.225, -14.34], [-16.39, 4.682, -14.286], [-11.426, 1.455, -14.217], [-1.096, 1.811, -14.302], [-1.166, 4.666, -14.279], [-13.544, 3.374, -14.242], [-10.878, 4.179, -14.117], [-3.525, 0.479, -14.135], [-16.355, 1.866, -14.133], [-18.782, 3.303, -14.137], [-8.3, 3.305, -14.053], [-5.962, 4.717, -14.055], [-14.027, 0.466, -13.956], [-12.162, 5.381, -12.551], [-9.917, 2.296, -12.532], [-19.708, 4.846, -12.386], [-2.489, 1.995, -12.348], [-18.046, 1.867, -12.331], [-7.774, 4.955, -12.193], [-4.086, 4.663, -12.271], [-6.327, 2.837, -12.207], [-15.184, 4.66, -12.24], [-14.629, 2.169, -12.235], [-10.027, 1.561, -10.132], [-12.04, 0.141, -10.113], [-2.018, 1.307, -10.051], [-20.033, 5.58, -10.051], [-6.034, 1.533, -10.028], [-4.083, 5.655, -10.009], [-8.045, 0.113, -9.931], [-17.995, 1.281, -9.981], [-15.947, 5.548, -9.984], [-14.099, 1.462, -9.932], [-12.019, 4.33, -8.102], [-2.023, 2.8, -8.075], [-10.042, 2.871, -8.052], [-18.046, 2.798, -8.045], [-8.033, 4.271, -8.011], [-0.003, 4.201, -8.034], [-4.026, 4.239, -8.016], [-14.012, 2.891, -7.983], [-6.032, 2.866, -7.992], [-16.047, 4.202, -7.977], [-14.047, 1.419, -6.02], [-10.033, 1.419, -6.02], [-6.02, 1.419, -6.02], [-2.007, 1.419, -6.02], [-18.06, 1.419, -6.02], [-12.04, 0.0, -6.02], [-8.027, 0.0, -6.02], [-4.013, 0.0, -6.02], [0.0, 0.0, -6.02], [-16.053, 0.0, -6.02], [-12.04, 4.257, -4.013], [-8.027, 4.257, -4.013], [-4.013, 4.257, -4.013], [0.0, 4.257, -4.013], [-16.053, 4.257, -4.013], [-10.033, 2.838, -4.013], [-6.02, 2.838, -4.013], [-2.007, 2.838, -4.013], [-18.06, 2.838, -4.013], [-14.047, 2.838, -4.013], [-10.033, 1.419, -2.007], [-6.02, 1.419, -2.007], [-2.007, 1.419, -2.007], [-18.06, 1.419, -2.007], [-14.047, 1.419, -2.007], [-8.027, 0.0, -2.007], [-4.013, 0.0, -2.007], [0.0, 0.0, -2.007], [-16.053, 0.0, -2.007], [-12.04, 0.0, -2.007], [-8.027, 4.257, 0.0], [-4.013, 4.257, 0.0], [0.0, 4.257, 0.0], [-16.053, 4.257, 0.0], [-12.04, 4.257, 0.0], [-6.02, 2.838, 0.0], [-2.007, 2.838, 0.0], [-18.06, 2.838, 0.0], [-14.047, 2.838, 0.0], [-10.033, 2.838, 0.0], [-6.02, 1.419, 2.007], [-2.007, 1.419, 2.007], [-18.06, 1.419, 2.007], [-14.047, 1.419, 2.007], [-10.033, 1.419, 2.007], [-4.013, 0.0, 2.007], [0.0, 0.0, 2.007], [-16.053, 0.0, 2.007], [-12.04, 0.0, 2.007], [-8.027, 0.0, 2.007], [-4.013, 4.257, 4.013], [0.0, 4.257, 4.013], [-16.053, 4.257, 4.013], [-12.04, 4.257, 4.013], [-8.027, 4.257, 4.013], [-2.007, 2.838, 4.013], [-18.06, 2.838, 4.013], [-14.047, 2.838, 4.013], [-10.033, 2.838, 4.013], [-6.02, 2.838, 4.013], [-2.007, 1.419, 6.02], [-18.06, 1.419, 6.02], [-14.047, 1.419, 6.02], [-10.033, 1.419, 6.02], [-6.02, 1.419, 6.02], [0.0, 0.0, 6.02], [-16.053, 0.0, 6.02], [-12.04, 0.0, 6.02], [-8.027, 0.0, 6.02], [-4.013, 0.0, 6.02], [-8.003, 4.154, 7.926], [-18.049, 2.944, 7.961], [-2.02, 2.906, 8.033], [-12.038, 4.213, 8.029], [-16.024, 4.264, 8.007], [-4.061, 4.242, 8.026], [-14.054, 2.823, 8.04], [-10.035, 2.797, 8.062], [-6.013, 2.764, 8.046], [-0.001, 4.339, 8.114], [-7.979, 5.448, 9.949], [-17.924, 1.6, 9.958], [-9.948, 1.278, 10.045], [-12.057, 5.644, 10.016], [-2.095, 1.489, 10.029], [-16.109, -0.033, 10.015], [-14.066, 1.38, 10.025], [-4.037, 5.649, 10.028], [-20.007, 0.283, 10.066], [-6.075, 1.346, 10.064], [-6.321, 2.726, 12.16], [-9.826, 3.573, 12.193], [-7.626, 4.729, 12.26], [-17.214, 2.284, 12.274], [-19.936, 3.412, 12.271], [-16.73, 4.853, 12.348], [-2.498, 2.052, 12.41], [-13.902, 2.025, 12.39], [-12.396, 4.97, 12.38], [-4.053, 4.979, 12.407], [-9.527, 0.791, 12.512], [-19.834, 0.447, 12.532], [-17.957, 0.648, 14.092], [-10.61, 4.978, 14.252], [-13.055, 3.469, 14.21], [-3.112, 3.554, 14.232], [-15.545, 2.084, 14.229], [-0.636, 2.011, 14.239], [-8.005, 0.718, 14.399], [-5.651, 4.938, 14.284], [-10.506, 2.149, 14.308], [-18.155, 3.528, 14.335], [-5.58, 2.073, 14.359], [-0.627, 4.816, 14.327], [-15.474, 4.924, 14.369], [-3.138, 0.622, 14.446], [-13.105, 0.678, 14.439], [-8.039, 3.434, 14.488], [-17.282, 2.078, 16.385], [-12.215, 2.13, 16.444], [-17.27, 4.958, 16.409], [-9.772, 3.558, 16.48], [-2.262, 4.871, 16.469], [-19.797, 3.428, 16.432], [-2.244, 2.09, 16.46], [-12.228, 4.91, 16.473], [-4.768, 0.63, 16.498], [-14.777, 0.712, 16.469], [-7.185, 2.047, 16.553], [-7.237, 4.887, 16.531], [-4.737, 3.496, 16.478], [-9.72, 0.691, 16.503], [-14.725, 3.488, 16.455], [-19.752, 0.628, 16.458], [-5.561, 4.894, 18.673], [-0.545, 2.043, 18.596], [-15.593, 4.913, 18.591], [-10.562, 2.089, 18.639], [-8.073, 3.485, 18.686], [-3.062, 0.654, 18.642], [-18.097, 3.5, 18.59], [-13.073, 0.674, 18.618], [-5.538, 2.079, 18.678], [-0.541, 4.907, 18.587], [-15.61, 2.106, 18.602], [-10.566, 4.943, 18.651], [-3.085, 3.484, 18.638], [-18.114, 0.664, 18.581], [-13.092, 3.507, 18.619], [-8.087, 0.654, 18.675], [-7.242, 4.897, 20.831], [-2.221, 2.068, 20.782], [-17.271, 4.923, 20.744], [-12.246, 2.089, 20.782], [-4.729, 3.494, 20.83], [-19.782, 0.652, 20.762], [-14.758, 3.512, 20.764], [-9.739, 0.671, 20.826], [-7.23, 2.062, 20.837], [-2.22, 4.909, 20.78], [-17.28, 2.088, 20.747], [-12.249, 4.933, 20.785], [-9.735, 3.501, 20.814], [-4.721, 0.648, 20.821], [-19.776, 3.494, 20.747], [-14.752, 0.67, 20.748], [-5.573, 4.907, 22.992], [-0.545, 2.076, 22.916], [-15.593, 4.93, 22.905], [-10.576, 2.09, 22.97], [-8.071, 3.467, 22.989], [-3.049, 0.648, 22.948], [-18.108, 3.509, 22.894], [-13.088, 0.678, 22.921], [-5.549, 2.07, 22.993], [-0.546, 4.915, 22.921], [-15.595, 2.097, 22.898], [-10.564, 4.932, 22.964], [-3.069, 3.491, 22.959], [-18.122, 0.667, 22.904], [-13.096, 3.514, 22.938], [-8.074, 0.632, 23.009], [-7.246, 4.819, 25.177], [-2.203, 2.066, 25.096], [-17.273, 4.924, 25.046], [-12.266, 2.089, 25.1], [-4.739, 3.521, 25.146], [-19.788, 0.681, 25.062], [-14.78, 3.521, 25.062], [-9.77, 0.674, 25.14], [-7.199, 2.015, 25.176], [-2.215, 4.912, 25.102], [-17.278, 2.107, 25.04], [-12.242, 4.963, 25.086], [-9.771, 3.506, 25.157], [-4.697, 0.641, 25.147], [-19.76, 3.501, 25.064], [-14.758, 0.691, 25.055]]}, "structure_relaxed_in_r2scan": {"lattice_angstrom": [[0.0, 5.676, 0.0], [-20.067, 0.0, 0.0], [3.87, -2.539, 43.398]], "species": ["Mo", "Mo", "Mo", "Mo", "Ir", "Ir", "Ir", "Ir", "Ir", "Ir", "Ir", "Ir", "Ir", "Ir", "Ir", "Ir", "Mo", "Mo", "Ir", "Mo", "Ir", "Ir", "Ir", "Ir", "Mo", "Ir", "Ir", "Ir", "Ir", "Ir", "Ir", "Ir", "Ge", "Ge", "Ge", "Ge", "Ge", "Ge", "Ge", "Ge", "Ge", "Ge", "Ge", "Ge", "Ge", "Ge", "Ge", "Ge", "Ge", "Ge", "Ge", "Ge", "Ge", "Ge", "Ge", "Ge", "Ge", "Ge", "Ge", "Ge", "Ge", "Ge", "Ge", "Ge", "Ge", "Ge", "Ge", "Ge", "Ge", "Ge", "Ge", "Ge", "Ge", "Ge", "Ge", "Ge", "Ge", "Ge", "Ge", "Ge", "Ge", "Ge", "Ge", "Ge", "Ge", "Ge", "Ge", "Ge", "Ge", "Ge", "Ge", "Ge", "Ge", "Ge", "Ge", "Ge", "Ge", "Ge", "Ge", "Ge", "Ge", "Ge", "Ge", "Ge", "Ge", "Ge", "Ge", "Ge", "Ge", "Ge", "Ge", "Ge", "Ge", "Ge", "Ge", "Ge", "Ge", "Ge", "Ge", "Ge", "Ge", "Ge", "Ge", "Ge", "Ge", "Ge", "Ge", "Ge", "Ge", "Ge", "Ge", "Ge", "Ge", "Ge", "Ge", "Ge", "Ge", "Ge", "Ge", "Ge", "Ge", "Ge", "Ge", "Ge", "Ge", "Ge", "Ge", "Ge", "Ge", "Ge", "Ge", "Ge", "Ge", "Ge", "Ir", "Ge", "Ge", "Ge", "Ge", "Ge", "Ge", "Ge", "Ge", "Ge", "Ir", "Ir", "Ir", "Ir", "Ir", "Ir", "Ir", "Ir", "Ir", "Mo", "Ir", "Ir", "Ir", "Mo", "Mo", "Mo", "Ir", "Ir", "Ir", "Ir", "Ir", "Ir", "Ir", "Ir", "Ir", "Ir", "Ir", "Ir", "Mo", "Mo", "Mo", "Mo", "Ir", "Ir", "Ir", "Ir", "Mo", "Mo", "Mo", "Mo", "Ir", "Ir", "Ir", "Ir", "Ir", "Ir", "Ir", "Ir", "Ir", "Ir", "Ir", "Ir", "Mo", "Mo", "Mo", "Mo", "Ir", "Ir", "Ir", "Ir", "Ir", "Ir", "Ir", "Ir", "Ir", "Ir", "Ir", "Ir", "Mo", "Mo", "Mo", "Mo", "Ir", "Ir", "Ir", "Ir", "Ir", "Ir", "Ir", "Ir", "Ir", "Ir", "Ir", "Ir", "Mo", "Mo", "Mo", "Mo", "Ir", "Ir", "Ir", "Ir", "Ir", "Ir", "Ir", "Ir"], "cartesian_positions_angstrom": [[-12.18, -0.068, -16.273], [-6.822, 3.184, -16.289], [-17.101, 3.228, -16.292], [-1.932, 0.393, -16.352], [-17.03, 0.477, -16.359], [-19.539, 4.662, -16.386], [-1.91, 3.239, -16.416], [-4.347, 1.763, -16.359], [-11.864, 2.928, -16.281], [-19.525, 1.85, -16.364], [-6.838, 0.265, -16.273], [-9.221, 4.521, -16.198], [-4.384, 4.644, -16.318], [-14.689, 4.759, -16.263], [-14.573, 1.915, -16.235], [-9.36, 1.794, -16.226], [-18.693, 0.431, -14.311], [-8.518, 0.37, -14.259], [-5.977, 1.753, -14.267], [-3.494, 3.209, -14.322], [-16.433, 4.692, -14.261], [-11.299, 1.29, -14.299], [-1.144, 1.828, -14.308], [-1.144, 4.66, -14.283], [-13.526, 3.405, -14.315], [-10.871, 4.107, -14.089], [-3.517, 0.474, -14.093], [-16.412, 1.868, -14.083], [-18.836, 3.266, -14.1], [-8.26, 3.227, -13.969], [-5.885, 4.652, -13.938], [-14.047, 0.463, -13.938], [-12.15, 5.371, -12.561], [-10.038, 2.341, -12.512], [-19.765, 4.821, -12.35], [-2.474, 1.965, -12.317], [-18.076, 1.877, -12.28], [-7.742, 4.943, -12.172], [-3.987, 4.639, -12.239], [-6.455, 2.726, -12.19], [-15.263, 4.671, -12.213], [-14.598, 2.211, -12.257], [-10.043, 1.567, -10.12], [-12.046, 0.133, -10.117], [-2.022, 1.305, -10.009], [-20.032, 5.582, -10.019], [-6.042, 1.522, -10.013], [-4.077, 5.648, -9.999], [-8.057, 0.108, -9.924], [-18.002, 1.283, -9.94], [-15.929, 5.594, -9.96], [-14.084, 1.485, -9.96], [-12.025, 4.33, -8.097], [-2.032, 2.818, -8.052], [-10.05, 2.872, -8.042], [-18.04, 2.82, -8.022], [-8.042, 4.267, -8.002], [-0.007, 4.199, -8.014], [-4.042, 4.239, -8.003], [-14.012, 2.889, -7.99], [-6.039, 2.866, -7.985], [-16.037, 4.215, -7.978], [-14.047, 1.419, -6.02], [-10.033, 1.419, -6.02], [-6.02, 1.419, -6.02], [-2.007, 1.419, -6.02], [-18.06, 1.419, -6.02], [-12.04, 0.0, -6.02], [-8.027, 0.0, -6.02], [-4.013, 0.0, -6.02], [0.0, 0.0, -6.02], [-16.053, 0.0, -6.02], [-12.04, 4.257, -4.013], [-8.027, 4.257, -4.013], [-4.013, 4.257, -4.013], [0.0, 4.257, -4.013], [-16.053, 4.257, -4.013], [-10.033, 2.838, -4.013], [-6.02, 2.838, -4.013], [-2.007, 2.838, -4.013], [-18.06, 2.838, -4.013], [-14.047, 2.838, -4.013], [-10.033, 1.419, -2.007], [-6.02, 1.419, -2.007], [-2.007, 1.419, -2.007], [-18.06, 1.419, -2.007], [-14.047, 1.419, -2.007], [-8.027, 0.0, -2.007], [-4.013, 0.0, -2.007], [0.0, 0.0, -2.007], [-16.053, 0.0, -2.007], [-12.04, 0.0, -2.007], [-8.027, 4.257, 0.0], [-4.013, 4.257, 0.0], [0.0, 4.257, 0.0], [-16.053, 4.257, 0.0], [-12.04, 4.257, 0.0], [-6.02, 2.838, 0.0], [-2.007, 2.838, 0.0], [-18.06, 2.838, 0.0], [-14.047, 2.838, 0.0], [-10.033, 2.838, 0.0], [-6.02, 1.419, 2.007], [-2.007, 1.419, 2.007], [-18.06, 1.419, 2.007], [-14.047, 1.419, 2.007], [-10.033, 1.419, 2.007], [-4.013, 0.0, 2.007], [0.0, 0.0, 2.007], [-16.053, 0.0, 2.007], [-12.04, 0.0, 2.007], [-8.027, 0.0, 2.007], [-4.013, 4.257, 4.013], [0.0, 4.257, 4.013], [-16.053, 4.257, 4.013], [-12.04, 4.257, 4.013], [-8.027, 4.257, 4.013], [-2.007, 2.838, 4.013], [-18.06, 2.838, 4.013], [-14.047, 2.838, 4.013], [-10.033, 2.838, 4.013], [-6.02, 2.838, 4.013], [-2.007, 1.419, 6.02], [-18.06, 1.419, 6.02], [-14.047, 1.419, 6.02], [-10.033, 1.419, 6.02], [-6.02, 1.419, 6.02], [0.0, 0.0, 6.02], [-16.053, 0.0, 6.02], [-12.04, 0.0, 6.02], [-8.027, 0.0, 6.02], [-4.013, 0.0, 6.02], [-7.987, 4.177, 7.95], [-18.063, 2.925, 8.0], [-1.98, 2.88, 8.051], [-12.016, 4.216, 8.02], [-16.036, 4.27, 8.021], [-4.03, 4.213, 8.009], [-14.044, 2.856, 8.019], [-10.016, 2.803, 8.055], [-6.004, 2.772, 8.025], [0.009, 4.365, 8.155], [-7.933, 5.464, 9.973], [-17.96, 1.57, 10.004], [-9.893, 1.282, 10.028], [-12.014, 5.665, 9.992], [-2.046, 1.422, 10.034], [-16.07, 0.029, 10.002], [-14.016, 1.407, 10.0], [-4.017, 5.645, 9.987], [-19.98, 0.168, 10.278], [-6.034, 1.381, 10.055], [-6.138, 2.819, 12.101], [-9.801, 3.565, 12.099], [-7.58, 4.743, 12.275], [-17.295, 2.426, 12.272], [-20.174, 3.448, 12.215], [-16.476, 4.806, 12.294], [-2.578, 2.063, 12.354], [-13.796, 2.077, 12.362], [-12.277, 4.978, 12.362], [-4.233, 4.745, 12.286], [-9.493, 0.81, 12.493], [-19.673, 0.427, 12.812], [-17.597, 0.647, 13.992], [-10.548, 4.959, 14.269], [-12.91, 3.475, 14.192], [-3.303, 3.51, 14.236], [-15.357, 2.139, 14.245], [-0.878, 2.006, 14.213], [-8.035, 0.678, 14.439], [-5.7, 4.917, 14.321], [-10.44, 2.144, 14.343], [-18.371, 3.671, 14.288], [-5.694, 2.07, 14.398], [-0.889, 4.745, 14.298], [-15.25, 4.935, 14.335], [-3.302, 0.573, 14.329], [-13.073, 0.695, 14.399], [-8.11, 3.42, 14.454], [-17.331, 2.163, 16.275], [-12.176, 2.118, 16.428], [-17.127, 4.999, 16.321], [-9.772, 3.548, 16.492], [-2.424, 4.873, 16.424], [-19.996, 3.383, 16.339], [-2.399, 2.019, 16.43], [-12.216, 4.929, 16.463], [-4.857, 0.603, 16.486], [-14.742, 0.715, 16.467], [-7.28, 2.07, 16.561], [-7.291, 4.858, 16.543], [-4.814, 3.47, 16.458], [-9.743, 0.668, 16.48], [-14.657, 3.505, 16.383], [-19.671, 0.55, 16.169], [-5.601, 4.868, 18.655], [-0.588, 1.996, 18.474], [-15.568, 4.917, 18.519], [-10.565, 2.078, 18.635], [-8.116, 3.471, 18.679], [-3.134, 0.623, 18.572], [-18.166, 3.535, 18.4], [-13.086, 0.687, 18.56], [-5.581, 2.06, 18.652], [-0.577, 4.915, 18.453], [-15.634, 2.155, 18.51], [-10.575, 4.947, 18.642], [-3.134, 3.466, 18.585], [-18.088, 0.682, 18.433], [-13.077, 3.502, 18.577], [-8.101, 0.64, 18.668], [-7.28, 4.852, 20.806], [-2.242, 2.04, 20.663], [-17.305, 4.929, 20.592], [-12.274, 2.097, 20.719], [-4.745, 3.477, 20.759], [-19.772, 0.637, 20.584], [-14.766, 3.517, 20.656], [-9.742, 0.672, 20.788], [-7.258, 2.034, 20.805], [-2.242, 4.888, 20.668], [-17.336, 2.122, 20.592], [-12.28, 4.951, 20.714], [-9.787, 3.507, 20.776], [-4.759, 0.622, 20.758], [-19.838, 3.479, 20.584], [-14.805, 0.697, 20.638], [-5.566, 4.869, 22.922], [-0.538, 2.062, 22.758], [-15.624, 4.941, 22.751], [-10.612, 2.095, 22.893], [-8.134, 3.399, 22.953], [-3.045, 0.627, 22.812], [-18.154, 3.515, 22.718], [-13.157, 0.692, 22.803], [-5.532, 2.056, 22.894], [-0.547, 4.905, 22.756], [-15.641, 2.119, 22.755], [-10.606, 4.979, 22.886], [-3.044, 3.468, 22.837], [-18.117, 0.678, 22.734], [-13.123, 3.536, 22.817], [-8.062, 0.595, 22.962], [-7.276, 4.687, 25.047], [-2.177, 2.047, 24.93], [-17.31, 4.917, 24.854], [-12.365, 2.111, 24.95], [-4.73, 3.472, 25.034], [-19.79, 0.667, 24.89], [-14.817, 3.545, 24.915], [-9.753, 0.728, 25.078], [-7.098, 1.916, 25.094], [-2.202, 4.901, 24.942], [-17.33, 2.127, 24.86], [-12.34, 5.011, 24.938], [-9.928, 3.566, 25.03], [-4.618, 0.636, 24.997], [-19.776, 3.502, 24.884], [-14.827, 0.7, 24.894]]}}, {"contact_face": "(10-10)", "contact_strains_percent": [0.4, -6.1], "area_angstrom2": 91.1, "formula": "Ge112Ir72Mo24", "electron_barrier_eV": 0.27, "hole_barrier_eV": 0.39, "interface_energy_J_per_m2": 1.12, "k_mesh": [4, 2, 1], "largest_force_eV_per_angstrom": 0.019, "relaxation_settled": true, "thickest_mixed_layer_angstrom": 0.0, "contact_atoms": 96, "contact_atoms_over_3.6_angstrom_from_the_semiconductors": 64, "structure_from_the_learned_potential": {"lattice_angstrom": [[4.013, 5.676, 0.0], [-12.04, 5.676, 0.0], [0.992, 1.416, 42.833]], "species": ["Ir", "Ir", "Ir", "Ir", "Ir", "Ir", "Ir", "Ir", "Mo", "Mo", "Mo", "Mo", "Ir", "Ir", "Ir", "Ir", "Ir", "Ir", "Ir", "Ir", "Mo", "Mo", "Mo", "Mo", "Ir", "Ir", "Ir", "Ir", "Ir", "Ir", "Ir", "Ir", "Ge", "Ge", "Ge", "Ge", "Ge", "Ge", "Ge", "Ge", "Ge", "Ge", "Ge", "Ge", "Ge", "Ge", "Ge", "Ge", "Ge", "Ge", "Ge", "Ge", "Ge", "Ge", "Ge", "Ge", "Ge", "Ge", "Ge", "Ge", "Ge", "Ge", "Ge", "Ge", "Ge", "Ge", "Ge", "Ge", "Ge", "Ge", "Ge", "Ge", "Ge", "Ge", "Ge", "Ge", "Ge", "Ge", "Ge", "Ge", "Ge", "Ge", "Ge", "Ge", "Ge", "Ge", "Ge", "Ge", "Ge", "Ge", "Ge", "Ge", "Ge", "Ge", "Ge", "Ge", "Ge", "Ge", "Ge", "Ge", "Ge", "Ge", "Ge", "Ge", "Ge", "Ge", "Ge", "Ge", "Ge", "Ge", "Ge", "Ge", "Ge", "Ge", "Ge", "Ge", "Ge", "Ge", "Ge", "Ge", "Ge", "Ge", "Ge", "Ge", "Ge", "Ge", "Ge", "Ge", "Ge", "Ge", "Ge", "Ge", "Ge", "Ge", "Ge", "Ge", "Ge", "Ge", "Ge", "Ge", "Ge", "Ge", "Ge", "Ge", "Ir", "Ir", "Ir", "Ir", "Ir", "Ir", "Ir", "Ir", "Mo", "Mo", "Mo", "Mo", "Ir", "Ir", "Ir", "Ir", "Ir", "Ir", "Ir", "Ir", "Mo", "Mo", "Mo", "Mo", "Ir", "Ir", "Ir", "Ir", "Ir", "Ir", "Ir", "Ir", "Ir", "Ir", "Ir", "Ir", "Ir", "Ir", "Ir", "Ir", "Mo", "Mo", "Mo", "Mo", "Ir", "Ir", "Ir", "Ir", "Ir", "Ir", "Ir", "Ir", "Mo", "Mo", "Mo", "Mo", "Ir", "Ir", "Ir", "Ir", "Ir", "Ir", "Ir", "Ir"], "cartesian_positions_angstrom": [[-1.763, 3.895, -19.232], [-4.24, 3.202, -19.23], [-10.261, 6.038, -19.224], [-7.781, 6.735, -19.226], [-5.241, 7.447, -19.2], [3.252, 5.326, -19.201], [0.774, 4.619, -19.196], [-2.764, 8.154, -19.199], [-7.013, 9.228, -18.396], [-0.994, 6.389, -18.388], [0.007, 2.132, -18.389], [-6.008, 4.97, -18.392], [-8.521, 4.266, -18.376], [-9.519, 8.508, -18.376], [-2.504, 1.444, -18.333], [-3.496, 5.654, -18.333], [-6.584, 7.117, -16.888], [-0.58, 4.251, -16.885], [-11.457, 5.663, -16.886], [-5.421, 2.854, -16.885], [2.02, 4.956, -16.782], [-4.004, 7.82, -16.783], [-9.019, 6.388, -16.744], [-3.0, 3.551, -16.582], [1.225, 2.569, -15.966], [-7.227, 4.534, -15.96], [-5.744, 9.536, -15.914], [-8.283, 8.917, -15.906], [-4.814, 5.458, -15.915], [-1.187, 1.644, -15.909], [0.273, 6.663, -15.891], [-2.261, 6.118, -15.881], [0.27, 4.562, -14.602], [-2.259, 8.22, -14.598], [-5.758, 7.427, -14.553], [-8.279, 11.028, -14.548], [-9.407, 7.546, -14.134], [-8.64, 5.229, -14.134], [-2.672, 2.304, -14.15], [-3.336, 4.802, -14.147], [-6.067, 8.398, -12.178], [-7.974, 10.049, -12.179], [-6.02, 2.979, -12.159], [0.007, 4.122, -12.166], [-9.931, 8.55, -11.962], [-8.125, 4.222, -11.962], [-2.05, 2.788, -11.847], [-3.966, 4.322, -11.847], [-1.979, 7.143, -10.164], [-0.021, 5.628, -10.167], [-6.089, 7.104, -10.07], [-11.969, 5.667, -10.07], [-10.0, 7.119, -9.986], [-8.06, 5.654, -9.986], [-1.992, 1.294, -9.968], [-4.023, 5.806, -9.961], [-1.98, 8.5, -8.072], [-0.024, 4.271, -8.074], [-6.033, 8.501, -8.039], [-8.01, 9.946, -8.039], [-2.014, 2.818, -8.03], [-4.002, 4.276, -8.028], [2.006, 2.871, -8.007], [-8.022, 4.225, -8.007], [-6.02, 7.095, -6.02], [-2.007, 7.095, -6.02], [-10.033, 7.095, -6.02], [-2.007, 1.419, -6.02], [-8.027, 5.676, -6.02], [-4.013, 5.676, -6.02], [0.0, 0.0, -6.02], [0.0, 5.676, -6.02], [-8.027, 4.257, -4.013], [-4.013, 4.257, -4.013], [-8.027, 9.932, -4.013], [0.0, 4.257, -4.013], [-6.02, 8.514, -4.013], [-6.02, 2.838, -4.013], [2.007, 2.838, -4.013], [-2.007, 2.838, -4.013], [-6.02, 7.095, -2.007], [-2.007, 7.095, -2.007], [-10.033, 7.095, -2.007], [-2.007, 1.419, -2.007], [-8.027, 5.676, -2.007], [-4.013, 5.676, -2.007], [0.0, 0.0, -2.007], [0.0, 5.676, -2.007], [-8.027, 4.257, 0.0], [-4.013, 4.257, 0.0], [-8.027, 9.932, 0.0], [0.0, 4.257, 0.0], [-6.02, 8.514, 0.0], [-6.02, 2.838, 0.0], [2.007, 2.838, 0.0], [-2.007, 2.838, 0.0], [-6.02, 7.095, 2.007], [-2.007, 7.095, 2.007], [-10.033, 7.095, 2.007], [-2.007, 1.419, 2.007], [-8.027, 5.676, 2.007], [-4.013, 5.676, 2.007], [0.0, 0.0, 2.007], [0.0, 5.676, 2.007], [-8.027, 4.257, 4.013], [-4.013, 4.257, 4.013], [-8.027, 9.932, 4.013], [0.0, 4.257, 4.013], [-6.02, 8.514, 4.013], [-6.02, 2.838, 4.013], [2.007, 2.838, 4.013], [-2.007, 2.838, 4.013], [-6.02, 7.095, 6.02], [-2.007, 7.095, 6.02], [-10.033, 7.095, 6.02], [-2.007, 1.419, 6.02], [-8.027, 5.676, 6.02], [-4.013, 5.676, 6.02], [0.0, 0.0, 6.02], [0.0, 5.676, 6.02], [-3.997, 4.137, 7.947], [-6.036, 8.631, 7.946], [0.023, 4.263, 7.999], [1.981, 2.831, 7.997], [-8.086, 9.951, 8.055], [-1.949, 2.815, 8.056], [-8.006, 4.304, 8.118], [-2.028, 8.465, 8.116], [-4.057, 5.622, 9.835], [-5.974, 7.148, 9.835], [0.095, 5.713, 9.955], [-10.127, 7.05, 9.951], [-2.005, 6.966, 10.137], [-8.025, 5.802, 10.141], [-8.072, 11.234, 10.166], [-1.957, 1.526, 10.166], [-4.681, 5.136, 12.135], [-5.349, 7.63, 12.134], [1.389, 2.386, 12.116], [0.622, 4.702, 12.117], [-2.27, 2.507, 12.533], [-7.774, 10.254, 12.535], [-8.287, 5.375, 12.581], [-1.743, 7.389, 12.583], [-5.753, 3.814, 13.87], [-4.275, 8.952, 13.865], [-6.829, 8.293, 13.896], [-3.2, 4.474, 13.895], [1.743, 6.074, 13.891], [0.27, 1.013, 13.893], [-9.239, 7.36, 13.945], [-0.79, 5.404, 13.946], [-5.013, 6.384, 14.57], [1.007, 3.545, 14.727], [-4.005, 2.114, 14.768], [-10.03, 4.976, 14.769], [-7.43, 5.684, 14.868], [-2.594, 7.085, 14.872], [-1.427, 2.819, 14.871], [-8.597, 9.949, 14.874], [-4.519, 4.276, 16.322], [-5.511, 8.489, 16.322], [0.506, 5.665, 16.362], [-10.536, 7.101, 16.362], [-8.023, 7.802, 16.368], [-2.008, 4.964, 16.37], [-7.022, 3.546, 16.37], [-1.003, 0.708, 16.378], [-8.791, 5.312, 17.18], [-2.777, 2.483, 17.184], [-1.241, 7.453, 17.18], [-7.256, 10.281, 17.183], [2.243, 3.892, 17.21], [-0.236, 3.196, 17.209], [-3.777, 6.728, 17.215], [-6.254, 6.036, 17.214], [-4.273, 8.865, 18.772], [-9.289, 7.442, 18.777], [1.749, 6.029, 18.78], [-3.272, 4.602, 18.778], [-5.761, 3.899, 18.772], [-6.762, 8.162, 18.778], [0.257, 1.061, 18.783], [-0.745, 5.323, 18.778], [-7.517, 5.675, 19.585], [-8.529, 9.932, 19.597], [-1.504, 2.837, 19.598], [-2.513, 7.094, 19.585], [-5.015, 6.382, 19.634], [-10.031, 4.963, 19.617], [1.004, 3.546, 19.631], [-4.014, 2.127, 19.625], [-7.022, 3.545, 21.193], [-8.027, 7.802, 21.186], [-1.006, 0.709, 21.201], [-2.008, 4.966, 21.182], [-4.51, 4.256, 21.231], [-5.519, 8.514, 21.218], [-10.534, 7.094, 21.219], [0.495, 5.675, 21.232], [-3.752, 6.745, 22.038], [-8.773, 5.319, 22.036], [2.265, 3.905, 22.039], [-2.751, 2.482, 22.044], [-6.281, 6.023, 22.037], [-7.283, 10.285, 22.034], [-0.263, 3.184, 22.037], [-1.265, 7.447, 22.043]]}, "structure_relaxed_in_r2scan": {"lattice_angstrom": [[4.013, 5.676, 0.0], [-12.04, 5.676, 0.0], [0.995, 1.418, 42.82]], "species": ["Ir", "Ir", "Ir", "Ir", "Ir", "Ir", "Ir", "Ir", "Mo", "Mo", "Mo", "Mo", "Ir", "Ir", "Ir", "Ir", "Ir", "Ir", "Ir", "Ir", "Mo", "Mo", "Mo", "Mo", "Ir", "Ir", "Ir", "Ir", "Ir", "Ir", "Ir", "Ir", "Ge", "Ge", "Ge", "Ge", "Ge", "Ge", "Ge", "Ge", "Ge", "Ge", "Ge", "Ge", "Ge", "Ge", "Ge", "Ge", "Ge", "Ge", "Ge", "Ge", "Ge", "Ge", "Ge", "Ge", "Ge", "Ge", "Ge", "Ge", "Ge", "Ge", "Ge", "Ge", "Ge", "Ge", "Ge", "Ge", "Ge", "Ge", "Ge", "Ge", "Ge", "Ge", "Ge", "Ge", "Ge", "Ge", "Ge", "Ge", "Ge", "Ge", "Ge", "Ge", "Ge", "Ge", "Ge", "Ge", "Ge", "Ge", "Ge", "Ge", "Ge", "Ge", "Ge", "Ge", "Ge", "Ge", "Ge", "Ge", "Ge", "Ge", "Ge", "Ge", "Ge", "Ge", "Ge", "Ge", "Ge", "Ge", "Ge", "Ge", "Ge", "Ge", "Ge", "Ge", "Ge", "Ge", "Ge", "Ge", "Ge", "Ge", "Ge", "Ge", "Ge", "Ge", "Ge", "Ge", "Ge", "Ge", "Ge", "Ge", "Ge", "Ge", "Ge", "Ge", "Ge", "Ge", "Ge", "Ge", "Ge", "Ge", "Ge", "Ge", "Ir", "Ir", "Ir", "Ir", "Ir", "Ir", "Ir", "Ir", "Mo", "Mo", "Mo", "Mo", "Ir", "Ir", "Ir", "Ir", "Ir", "Ir", "Ir", "Ir", "Mo", "Mo", "Mo", "Mo", "Ir", "Ir", "Ir", "Ir", "Ir", "Ir", "Ir", "Ir", "Ir", "Ir", "Ir", "Ir", "Ir", "Ir", "Ir", "Ir", "Mo", "Mo", "Mo", "Mo", "Ir", "Ir", "Ir", "Ir", "Ir", "Ir", "Ir", "Ir", "Mo", "Mo", "Mo", "Mo", "Ir", "Ir", "Ir", "Ir", "Ir", "Ir", "Ir", "Ir"], "cartesian_positions_angstrom": [[-1.755, 3.888, -19.224], [-4.245, 3.207, -19.224], [-10.266, 6.042, -19.224], [-7.774, 6.728, -19.223], [-5.245, 7.446, -19.192], [3.258, 5.324, -19.192], [0.769, 4.62, -19.184], [-2.756, 8.15, -19.185], [-7.014, 9.223, -18.346], [-0.994, 6.386, -18.335], [0.007, 2.127, -18.3], [-6.008, 4.968, -18.302], [-8.522, 4.273, -18.364], [-9.518, 8.498, -18.364], [-2.505, 1.444, -18.328], [-3.495, 5.651, -18.327], [-6.592, 7.129, -16.883], [-0.585, 4.27, -16.88], [-11.448, 5.642, -16.883], [-5.417, 2.826, -16.88], [2.021, 4.95, -16.812], [-4.008, 7.82, -16.813], [-9.02, 6.385, -16.744], [-3.0, 3.548, -16.619], [1.228, 2.607, -15.928], [-7.228, 4.489, -15.928], [-5.732, 9.508, -15.873], [-8.295, 8.939, -15.873], [-4.805, 5.491, -15.895], [-1.196, 1.603, -15.894], [0.289, 6.628, -15.857], [-2.277, 6.142, -15.856], [0.242, 4.529, -14.566], [-2.231, 8.242, -14.566], [-5.787, 7.411, -14.524], [-8.239, 11.035, -14.523], [-9.389, 7.552, -14.116], [-8.652, 5.219, -14.116], [-2.67, 2.298, -14.142], [-3.332, 4.798, -14.141], [-6.078, 8.384, -12.147], [-7.956, 10.061, -12.146], [-6.011, 2.99, -12.114], [0.004, 4.105, -12.114], [-9.913, 8.556, -11.948], [-8.135, 4.214, -11.947], [-2.055, 2.778, -11.828], [-3.952, 4.317, -11.829], [-1.974, 7.146, -10.129], [-0.025, 5.624, -10.13], [-6.09, 7.093, -10.04], [-11.962, 5.677, -10.04], [-9.99, 7.125, -9.971], [-8.062, 5.646, -9.971], [-1.991, 1.283, -9.953], [-4.02, 5.812, -9.954], [-1.981, 8.51, -8.061], [-0.022, 4.261, -8.061], [-6.037, 8.501, -8.027], [-8.006, 9.945, -8.026], [-2.015, 2.815, -8.03], [-4.0, 4.28, -8.03], [2.008, 2.873, -8.002], [-8.024, 4.222, -8.002], [-6.02, 7.095, -6.02], [-2.007, 7.095, -6.02], [-10.033, 7.095, -6.02], [-2.007, 1.419, -6.02], [-8.027, 5.676, -6.02], [-4.013, 5.676, -6.02], [0.0, 0.0, -6.02], [0.0, 5.676, -6.02], [-8.027, 4.257, -4.013], [-4.013, 4.257, -4.013], [-8.027, 9.932, -4.013], [0.0, 4.257, -4.013], [-6.02, 8.514, -4.013], [-6.02, 2.838, -4.013], [2.007, 2.838, -4.013], [-2.007, 2.838, -4.013], [-6.02, 7.095, -2.007], [-2.007, 7.095, -2.007], [-10.033, 7.095, -2.007], [-2.007, 1.419, -2.007], [-8.027, 5.676, -2.007], [-4.013, 5.676, -2.007], [0.0, 0.0, -2.007], [0.0, 5.676, -2.007], [-8.027, 4.257, 0.0], [-4.013, 4.257, 0.0], [-8.027, 9.932, 0.0], [0.0, 4.257, 0.0], [-6.02, 8.514, 0.0], [-6.02, 2.838, 0.0], [2.007, 2.838, 0.0], [-2.007, 2.838, 0.0], [-6.02, 7.095, 2.007], [-2.007, 7.095, 2.007], [-10.033, 7.095, 2.007], [-2.007, 1.419, 2.007], [-8.027, 5.676, 2.007], [-4.013, 5.676, 2.007], [0.0, 0.0, 2.007], [0.0, 5.676, 2.007], [-8.027, 4.257, 4.013], [-4.013, 4.257, 4.013], [-8.027, 9.932, 4.013], [0.0, 4.257, 4.013], [-6.02, 8.514, 4.013], [-6.02, 2.838, 4.013], [2.007, 2.838, 4.013], [-2.007, 2.838, 4.013], [-6.02, 7.095, 6.02], [-2.007, 7.095, 6.02], [-10.033, 7.095, 6.02], [-2.007, 1.419, 6.02], [-8.027, 5.676, 6.02], [-4.013, 5.676, 6.02], [0.0, 0.0, 6.02], [0.0, 5.676, 6.02], [-4.0, 4.13, 7.937], [-6.033, 8.64, 7.937], [0.03, 4.271, 7.99], [1.977, 2.824, 7.99], [-8.089, 9.941, 8.031], [-1.944, 2.829, 8.031], [-8.001, 4.307, 8.093], [-2.032, 8.463, 8.093], [-4.067, 5.618, 9.816], [-5.966, 7.152, 9.816], [0.106, 5.723, 9.945], [-10.138, 7.047, 9.945], [-2.013, 6.955, 10.094], [-8.02, 5.814, 10.094], [-8.087, 11.226, 10.137], [-1.945, 1.544, 10.137], [-4.683, 5.135, 12.129], [-5.349, 7.634, 12.129], [1.372, 2.38, 12.106], [0.635, 4.712, 12.106], [-2.231, 2.52, 12.512], [-7.804, 10.248, 12.512], [-8.256, 5.401, 12.552], [-1.774, 7.368, 12.552], [-5.739, 3.79, 13.844], [-4.292, 8.98, 13.844], [-6.82, 8.329, 13.882], [-3.212, 4.441, 13.882], [1.729, 6.1, 13.861], [0.279, 0.993, 13.862], [-9.244, 7.323, 13.916], [-0.788, 5.444, 13.916], [-5.016, 6.384, 14.606], [1.004, 3.546, 14.732], [-4.009, 2.112, 14.8], [-10.036, 4.981, 14.8], [-7.431, 5.661, 14.867], [-2.6, 7.107, 14.867], [-1.425, 2.803, 14.871], [-8.608, 9.966, 14.871], [-4.521, 4.281, 16.316], [-5.511, 8.488, 16.316], [0.506, 5.659, 16.352], [-10.538, 7.11, 16.352], [-8.023, 7.804, 16.288], [-2.009, 4.964, 16.29], [-7.022, 3.546, 16.323], [-1.002, 0.709, 16.334], [-8.785, 5.311, 17.172], [-2.771, 2.485, 17.18], [-1.247, 7.457, 17.173], [-7.261, 10.283, 17.18], [2.25, 3.889, 17.212], [-0.242, 3.204, 17.211], [-3.77, 6.725, 17.212], [-6.261, 6.044, 17.212], [-4.266, 8.861, 18.758], [-9.279, 7.435, 18.767], [1.754, 6.026, 18.765], [-3.262, 4.6, 18.767], [-5.765, 3.906, 18.757], [-6.77, 8.168, 18.767], [0.254, 1.068, 18.766], [-0.752, 5.334, 18.768], [-7.517, 5.674, 19.616], [-8.531, 9.932, 19.623], [-1.501, 2.838, 19.623], [-2.513, 7.093, 19.616], [-5.015, 6.383, 19.617], [-10.032, 4.963, 19.601], [1.004, 3.547, 19.619], [-4.013, 2.129, 19.608], [-7.021, 3.544, 21.2], [-8.025, 7.802, 21.19], [-1.003, 0.71, 21.208], [-2.006, 4.966, 21.191], [-4.508, 4.256, 21.192], [-5.52, 8.512, 21.185], [-10.53, 7.093, 21.186], [0.496, 5.676, 21.192], [-3.76, 6.75, 22.041], [-8.776, 5.323, 22.043], [2.258, 3.914, 22.041], [-2.756, 2.488, 22.05], [-6.27, 6.016, 22.041], [-7.275, 10.282, 22.042], [-0.252, 3.182, 22.042], [-1.257, 7.443, 22.051]]}}], "notes_on_the_results": {"notes": ["at electron barriers under 0.28 eV the Fermi level is inside r²SCAN's own conduction band, whose electrons may hold the barrier up"]}, "run_times": ["structure search with the learned potential PET-MAD, 2 runs (208 to 260 atoms): 1,080 to 1,124 s each on 16 vCPUs (AMD EPYC).", "r²SCAN relaxation in our DFT code, 2 runs (208 to 260 atoms): 527 to 1,630 s each on 60 vCPUs (Intel Xeon).", "r²SCAN single point in our DFT code (260 atoms): 3,494 s on 60 vCPUs (Intel Xeon).", "r²SCAN single point in our DFT code (208 atoms): 363 s on 60 vCPUs (AMD EPYC)."]}